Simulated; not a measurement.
{"formula": "Ni2NbAl", "space_group": "Fm-3m", "property": "relaxed structure and ground state", "method": {"name": "rev-vdW-DF2", "program": "VASP 6.6.1", "in_general": "The crystal is relaxed with density functional theory in VASP, a plane-wave PAW code, using rev-vdW-DF2, a nonlocal van der Waals functional, with spin. DFT starts from a learned potential's guess (PET-MAD or PET-OMat) where that lies near the starting structure, and from the starting structure too where the guess goes far. A few collinear magnetic orders are tried wherever a moment survives, and the relaxation keeps the starting symmetry unless such an order lowers it. All this is at 0 K, for perfectly ordered crystals, without zero-point energy, spin–orbit coupling or a Hubbard U. VASP gives the energies, forces and stresses, and our own optimiser moves the atoms and the cell, with the stress corrected for the finite cutoff."}, "values": {"volume_Å3_per_atom": 13.26, "density_g_per_cm3": 7.43, "formation_energy_eV_per_atom": -0.451, "band_gap_eV": 0.0, "magnetic_order": "none"}, "structure": {"cell": {"a": 5.964}, "sites": [["Ni", "8c", 0.25, 0.25, 0.25], ["Nb", "4a", 0, 0, 0], ["Al", "4b", 0.5, 0.5, 0.5]], "relaxed_in": "rev-vdW-DF2", "starting_structure": "a calculated one from the Materials Project", "before_relaxation": {"space_group": "Fm-3m", "cell": {"a": 5.961}, "sites": [["Ni", "8c", 0.25, 0.25, 0.25], ["Nb", "4a", 0, 0, 0], ["Al", "4b", 0.5, 0.5, 0.5]]}}, "notes_on_the_results": {"notes": ["Relaxed Ni₂NbAl: space group Fm-3m, 4 atoms in the primitive cell, 13.26 Å³ per atom, 7.43 g/cm³", "Neighbours: Ni has 4 Nb at 2.58 Å, 4 Al at 2.58 Å and 6 Ni at 2.98 Å. Nb has 8 Ni at 2.58 Å and 6 Al at 2.98 Å. Al has 8 Ni at 2.58 Å and 6 Nb at 2.98 Å.", "Formation energy: −0.451 eV per atom, from ferromagnetic fcc Ni (space group Fm-3m), bcc Nb (space group Im-3m) and fcc Al (space group Fm-3m).", "Magnetism: no moments. No lower state came from starting with parallel spins.", "Band gap (rev-vdW-DF2): none, so it is a metal. The density of states at the Fermi level, averaged over about 0.1 eV, is 0.57 per eV per atom."]}, "run_times": {"this_calculation": ["VASP, rev-vdW-DF2 single point, 4 runs (4 atoms, light settings): from 22 s (432 k-points) to 34 s (432 k-points, spin-polarised) on 16 vCPUs, summing to 1.9 min.", "The learned potential PET-OMat, finite-difference Hessian to precondition DFT's relaxation, 2 runs (4 atoms): 8 s each on 4 vCPUs (Intel Xeon).", "VASP, rev-vdW-DF2 relaxation, 2 runs (4 atoms, 3 steps): 83 s (7×7×7 k-mesh) and 3.3 min (13×13×13 k-mesh) on 16 vCPUs.", "VASP, rev-vdW-DF2 single point with band energies (4 atoms, 1,024 k-points, bands at 83 k-points): 54 s on 16 vCPUs (AMD EPYC).", "Together these used 2.0 vCPU-hours."]}}